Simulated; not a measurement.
{"formula": "GdAg2Si2", "space_group": "I4/mmm", "property": "surface energy and work function", "of": {"face": "(0 0 1)", "terminations": ["2 Ag, with Si at 1.54 Å beneath it as cut", "Si, with Gd at 1.15 Å beneath it as cut"]}, "method": {"name": "r²SCAN on a slab", "program": "dft", "known_error": "In our r²SCAN tests on four faces of Fe and Ni, work functions were 0.25 to 1.0 eV too low, and Fe's mean surface energy matched measurement; other magnets' are untested."}, "notes": ["The slab was started in the crystal's magnetic order, and no other was tried at the face.", "The surface stress is rough: in our test on one face of a metal, it went from 0.8 to 1.9 N/m with the mesh and the thickness.", "The moments are sizes, for each element's outermost atoms, however deep those lie. Each is within a sphere whose radius is about 0.4 of its atom's shortest bond, so a change in that bond at the face changes the value by that alone.", "The cut breaks 23.1 Ag–Si (2.59 Å) and 23.1 Gd–Ag (3.39 Å) bonds per nm², for the two new faces together.", "The slab's two sides differ, so its energy and stress are their means, and any pair of numbers is in the order of the terminations.", "The slab is bare and stoichiometric. A learned potential (PET-OMat, with Tb for Gd) chose its cut and starting positions, from which r²SCAN relaxed it, with its middle held. A reconstruction may have been missed, and no other thickness was tried.", "The remaining notes are on the crystal's structure and ground state.", "r²SCAN can choose the wrong magnetic order in a metal."], "structure": {"cell": {"a": 4.16, "c": 10.731}, "sites": [["Gd", "2a", 0, 0, 0], ["Ag", "4d", 0, 0.5, 0.25], ["Si", "4e", 0, 0, 0.3932]], "relaxed_in": "r²SCAN", "starting_structure": "a calculated one from the Materials Project", "slab": {"atoms": 20, "thickness_A": 10.7, "surface_cell": {"a": 4.16, "b": 8.32, "gamma": 90.0}}}, "values": {"mean_surface_energy_J_per_m2": 1.31, "work_function_eV": [4.25, 4.8], "mean_tensile_surface_stress_averaged_over_directions_N_per_m": 1.3, "outer_atoms_move_out_from_slab_middle_A": [{"Ag": -0.12}, {"Si": -0.02}], "moment_within_spheres_of_topmost_atoms_μB": [{"Gd": 7.12}, {"Gd": 7.1}], "their_moment_within_spheres_in_the_crystal_μB": [{"Gd": 7.1}, {"Gd": 7.1}]}, "ground_state": {"method": "r²SCAN", "program": "dft", "energy_above_hull_meV_per_atom": 0, "magnetic_order": "antiferromagnetic"}, "notes_on_the_results": {"notes": ["Another cut of this face gives 1.33 J/m²."]}, "run_times": {"this_property": ["The learned potential PET-OMat, first guess at the structure, which DFT may not use (10 atoms): 8 s on 4 vCPUs (AMD EPYC).", "The learned potential PET-OMat, screening and relaxations of candidate slabs, 3 runs (at most 96 atoms): from 33 s (1 face) to 3.1 min (12 faces) on 16 vCPUs, summing to 4.4 min.", "r²SCAN relaxation in a fixed cell, 5 runs (spin-polarised, cell with vacuum): from 52 s (20 atoms, 45 k-points, 4 steps) to 3.3 min (40 atoms, 30 k-points, 4 steps) on 16 vCPUs, summing to 8.7 min.", "r²SCAN single point, 9 runs (spin-polarised): from 36 s (10 atoms, 1,183 k-points) to 5.4 min (20 atoms, 567 k-points) on 16 vCPUs (Intel Xeon), summing to 21 min.", "Together these used 9.0 vCPU-hours.", "These runs were for 5 cuts of its faces together."]}}